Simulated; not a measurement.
{"formula": "PdAu6Zn5", "space_group": "Cmmm", "property": "orbital make-up of the electronic states", "method": {"name": "r²SCAN, with Löwdin's projections of the states", "program": "our DFT code", "known_error": "In our tests on 61 crystals, our DFT code and VASP agreed within 0.05 eV on a centre and 1 point on a share nine times in ten, but another choice of orbitals often changes a share by 10 to 60% of itself, and typically moves a centre by 0.1 eV, or by 0.3 for an early metal's d and 0.7 for a metal's p."}, "notes": ["Our DFT code projects the states on free atoms' orbitals, made orthogonal by Löwdin's method, and our own script averages over energy, so counts and shares are approximate.", "A shell's centre is the mean energy of the middle 80% of its filled states, over all its element's atoms, and its marks are the means around their 10% and 90% points. Its count includes its share of the bonds, so a formally empty shell has one too.", "In our tests against measurement (in arXiv:1505.05245 and arXiv:2007.11150), r²SCAN put the d states of Zn and Cd 1.6 to 3.2 eV too high.", "Energies are from the Fermi level, and states are counted down to −12 eV, or −17 for Zn 3d. A shell may have gaps between its marks, so its centre is a mean and needn't be a level. Weight in a distant band can pull a mark far out, and the centre too.", "Densities of states are of both spins, and are converged to about 5%, except beside narrow peaks and in dips. Those at the Fermi level are averaged over about 0.1 eV, so beside a steep edge they take in its tail.", "These states are calculated without spin–orbit coupling, which would split Au 5d."], "caution": "Some of these results are doubtful; see the notes after them.", "structure": {"cell": {"a": 4.179, "b": 12.86, "c": 7.055}, "sites": [["Pd", "2a", 0, 0, 0], ["Au", "4l", 0, 0.5, 0.2819], ["Au", "8n", 0, 0.1718, 0.2418], ["Zn", "2d", 0, 0, 0.5], ["Zn", "4i", 0, 0.356, 0], ["Zn", "4j", 0, 0.325, 0.5]], "relaxed_in": "r²SCAN", "starting_structure": "a calculated one from the Alexandria database"}, "values": {"filled_shells": {"Pd 4d": {"electrons_per_atom": 9.5, "centre_eV": -2.71, "lower_mark_eV": -5.4, "upper_mark_eV": -1.5}, "Au 5d": {"electrons_per_atom": 9.8, "centre_eV": -4.95, "lower_mark_eV": -6.9, "upper_mark_eV": -3.3}, "Zn 3d": {"electrons_per_atom": 10.0, "centre_eV": -7.78, "lower_mark_eV": -8.2, "upper_mark_eV": -6.7}}, "states_at_the_fermi_level_per_eV_per_atom": 0.29, "mean_states_per_eV_per_atom_in_ranges_from_the_fermi_level": {"−1.5 to 0 eV": 0.31, "−0.3 to 0 eV": 0.31, "0 to 0.3 eV": 0.26, "0 to 1.5 eV": 0.23}, "shares_at_the_fermi_level_percent": {"Au 5d": 13, "Pd 4d": 7, "Zn 3d": 1, "the rest": 79}, "states_at_the_fermi_level_per_eV_per_atom_of_its_element": {"Pd 4d": 0.24, "Au 5d": 0.073, "Zn 3d": 0.006}}, "ground_state": {"method": "r²SCAN", "program": "our DFT code", "energy_above_hull_meV_per_atom": 24, "magnetic_order": "none"}, "notes_on_the_results": {"notes": ["Within 1.5 eV of the Fermi level the density of states, per eV and atom and averaged over about 0.1 eV, is highest (0.36) at −1.35 eV. Within 1.5 eV of the Fermi level it is lowest (0.19) at +1.30 eV.", "The rest of the states lies in shells that aren't named, such as most elements' outer s, or in no orbital, as between the atoms. At the Fermi level it is so large that the named shells are a poor description. Most metals' empty p shells aren't projected on, so their neighbours' counts and shares take in part of that weight.", "The remaining notes are on the crystal's structure and ground state.", "The crystal's relaxation began in space group P2/m with 12 atoms in the primitive cell, and ended within 0.03 Å of the higher symmetry of space group Cmmm."]}, "run_times": {"this_property": ["Our DFT code, r²SCAN single point with density of states (12 atoms, 405 k-points, 2,890-point k-mesh for the density of states): 52 s on 16 vCPUs (AMD EPYC)."]}}